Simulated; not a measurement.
{"material": "amorphous SiO₂/largely crystalline HfO₂ with an oxide layer of 75% Ge and 25% In", "family": "dipole layers between amorphous silica and largely crystalline hafnia", "design": {"dopant": "In", "codopant": "Ge", "share": 75}, "added_cations_1e14_per_cm2": {"Ge": 5.44, "In": 1.81}, "method": "Learned potentials made this structure. NEP89 quenched the two films, and PET-MAD relaxed them, and then, with every mass set to 25 u, melted the middle of the stack at 5000 K, held it at 3200 K for 4.5 ps, cooled it to 1400 K in 9 ps and then to 100 K, and relaxed it. r²SCAN at 500 eV (PAW, Γ point, dipole correction) then relaxed it for up to 12 steps, towards 0.12 eV/Å. Atoms tagged 0 stayed where the potentials put them, and those tagged 2 moved as one body. The undoped stacks' and crystalline oxides' values were calculated beforehand in the DFT code, with the same PAW files. A threshold shift is the vacuum step of a blank, which is the same stack with a layer of HfO₂, less this stack's.", "check_against_measurements": "This method missed its check: for six elements, differences between mean shifts were 0.32 V off, where 0.25 was allowed and predicting no change gives 0.44. That supports a large change's direction, and not its size. The other quantities are unchecked. No measured shift was compared for Ge. No measured shift was compared for In.", "limits": "There is no silicon channel, gate metal or fixed charge, and the layer was put at the interface by hand. The potentials have no explicit long-range electrostatics. PET-MAD's energies favour large dipoles more than r²SCAN's do, so it probably exaggerates differences between layers. The slab's free faces can set its gap. The melt's height is fixed by an assumed volume for each oxide, which the added thickness mostly repeats.", "note": "This is one small glass. Its step scatters from glass to glass by 0.6 to 1.2 V, depending on the layer, so only the mean of many is a prediction. A state's shares are as the DFT code divides it among the atoms, and another division would give other shares.", "zero_of_the_shifts": "The blank only adds HfO₂ to HfO₂, which should shift nothing, yet its vacuum step lies 0.26 ± 0.05 V from that of the stack with no layer, for an unknown cause. So the zero of these shifts is unsure by about that much, and those from the blank were mostly more negative than the measured ones. This layer's mean shift is negative from the blank and positive from the stack with no layer, so the calculation doesn't show which way it moves a threshold.", "threshold_shift_of_all_cells_V": {"mean": -0.107, "standard_error": 0.071, "cells": 124, "mean_from_the_stack_with_no_layer": 0.168}, "r2SCAN": {"vacuum_step_hafnia_less_silica_eV": -2.572, "slab_gap_eV": 3.349, "highest_filled_state_shares": {"Si": 0.0, "O": 0.96, "Hf": 0.01, "Ge": 0.02, "In": 0.01}, "lowest_empty_state_shares": {"Si": 0.0, "O": 0.45, "Hf": 0.39, "Ge": 0.01, "In": 0.15}, "threshold_shift_V": 1.721, "largest_force_left_eV_per_angstrom": 0.127, "dopants": {"Ge": {"effective_coordination_number": 4.36, "oxygen_bond_angstrom": 1.787, "share_of_its_oxygens_on_Si": 0.12, "share_of_its_oxygens_on_Hf": 0.71}, "In": {"effective_coordination_number": 4.57, "oxygen_bond_angstrom": 2.14, "share_of_its_oxygens_on_Si": 0.0, "share_of_its_oxygens_on_Hf": 0.78}}, "Si_O_Si_bridges": 46, "oxygens_on_one_Si": 4, "O_O_bonds": 0}, "structure_from_the_learned_potentials": {"cell_angstrom": [10.5, 10.5, 29.0], "elements": "Si O Si O O O O O O Si O O O O Si Si O Si O Si O O O O Si O Si Si O O Si O O Si Si Si O O O Si O Si O O O Si Si Si Si O O O O O O O O O O O Si Si O O Si O O Si O O O O O O O Hf Hf O O Hf O O O Hf O O Hf O Hf O O Hf O Hf O O Hf Hf O O Hf O O Hf O O O O Hf Hf Hf O O O O O Hf O Hf O O O O O O O O Hf Hf O O O Hf Hf Hf O O O O O O Hf Hf O O O O Ge O O O O In O Ge O O O O O O In Ge Ge Ge O Ge", "tags": "00010100001101010001111001111001111101100101001000011001000111011110001111212111112121212121211111221211212122221112212222211211122122121222122211111111111111111111111", "positions_angstrom": [[9.522, 5.212, 6.374], [1.116, 10.161, 7.585], [8.882, 2.516, 6.368], [1.872, 9.877, 11.644], [2.77, 6.05, 5.542], [8.249, 3.062, 12.35], [8.828, 3.955, 5.591], [6.67, 3.954, 8.94], [2.35, 8.626, 5.66], [1.227, 9.735, 5.995], [0.319, 7.764, 12.402], [9.247, 5.562, 12.464], [7.623, 1.512, 6.1], [4.545, 8.37, 9.945], [9.323, 7.994, 6.314], [3.397, 4.425, 9.116], [2.025, 3.406, 5.28], [4.542, 7.228, 8.825], [2.175, 1.933, 7.33], [2.933, 0.429, 11.002], [8.487, 1.162, 10.507], [0.782, 1.836, 9.511], [2.481, 1.918, 11.471], [5.944, 7.46, 8.006], [6.15, 8.318, 6.626], [7.396, 0.535, 12.809], [9.359, 7.142, 12.037], [10.133, 8.024, 9.416], [2.864, 0.322, 9.38], [8.635, 5.38, 7.742], [1.447, 2.0, 5.873], [4.473, 0.067, 11.347], [6.212, 2.187, 10.921], [5.379, 9.26, 11.002], [9.309, 4.113, 11.705], [1.384, 2.844, 10.683], [1.71, 0.561, 5.152], [4.288, 3.118, 9.422], [5.39, 8.406, 12.387], [3.375, 7.465, 6.11], [9.518, 6.581, 5.532], [7.569, 1.733, 11.726], [7.717, 8.217, 6.206], [4.248, 5.772, 9.478], [3.365, 7.484, 7.736], [2.111, 4.739, 6.256], [1.574, 8.286, 11.521], [8.258, 4.146, 8.717], [6.875, 0.624, 7.267], [3.033, 4.495, 7.551], [9.944, 7.774, 7.82], [6.85, 9.596, 10.371], [0.276, 3.409, 11.71], [5.924, 9.937, 6.719], [8.842, 2.826, 7.965], [9.598, 9.487, 9.861], [4.935, 7.755, 5.655], [0.576, 4.932, 6.754], [10.242, 9.147, 5.626], [1.178, 7.927, 9.957], [8.212, 10.28, 9.727], [5.817, 2.658, 9.415], [5.98, 1.523, 8.259], [9.229, 7.08, 10.397], [4.14, 7.674, 13.14], [8.954, 4.323, 10.141], [8.297, 8.156, 12.75], [1.67, 0.915, 8.482], [10.326, 1.927, 5.996], [8.086, 10.448, 8.112], [2.071, 4.172, 10.015], [2.888, 7.566, 12.105], [6.072, 9.765, 17.869], [9.242, 10.058, 14.797], [1.463, 4.657, 23.843], [1.787, 1.735, 17.902], [8.468, 6.102, 22.313], [1.454, 6.132, 20.13], [10.131, 5.08, 18.712], [10.136, 7.094, 19.653], [6.883, 1.821, 18.193], [0.348, 7.284, 17.689], [6.711, 2.266, 21.837], [1.41, 5.448, 17.877], [1.456, 2.214, 23.781], [6.514, 7.316, 18.744], [3.212, 3.509, 23.42], [3.744, 8.428, 14.552], [6.713, 3.516, 23.424], [2.48, 3.828, 14.265], [4.966, 9.908, 23.84], [2.524, 9.546, 19.356], [10.21, 7.509, 21.822], [4.483, 7.067, 18.434], [10.29, 1.912, 18.404], [5.136, 6.993, 16.529], [10.017, 10.451, 19.293], [10.057, 8.809, 16.449], [6.716, 10.236, 22.027], [8.469, 9.914, 23.838], [6.841, 5.149, 19.517], [3.216, 4.98, 22.028], [2.422, 6.259, 16.034], [6.614, 9.046, 19.868], [10.213, 10.235, 22.016], [5.409, 3.356, 19.887], [3.211, 2.259, 21.832], [1.47, 3.734, 16.851], [4.966, 0.851, 22.318], [10.216, 8.763, 23.406], [1.464, 0.848, 22.305], [10.205, 2.263, 21.826], [1.907, 3.374, 19.386], [4.96, 5.857, 20.215], [1.153, 8.701, 15.306], [8.464, 2.221, 23.789], [4.966, 6.099, 22.316], [8.049, 3.558, 20.027], [3.218, 8.762, 23.41], [6.726, 7.514, 21.831], [3.22, 7.508, 21.827], [3.218, 10.232, 22.019], [4.96, 4.66, 23.848], [5.666, 0.656, 20.045], [8.456, 7.662, 16.318], [1.466, 7.466, 23.776], [8.411, 6.176, 20.279], [3.605, 4.153, 20.042], [6.642, 8.285, 16.482], [8.476, 7.47, 23.788], [6.715, 4.987, 22.034], [3.059, 8.365, 17.589], [8.464, 0.855, 22.311], [1.465, 6.094, 22.309], [3.809, 5.099, 14.974], [4.959, 2.217, 23.794], [3.426, 5.3, 18.358], [4.971, 7.467, 23.786], [8.465, 4.664, 23.845], [10.215, 4.981, 22.024], [0.745, 8.799, 19.88], [6.721, 8.764, 23.416], [10.212, 3.51, 23.416], [1.467, 9.908, 23.831], [1.137, 10.213, 17.874], [1.407, 0.706, 20.188], [7.353, 2.341, 15.642], [7.923, 9.603, 13.718], [8.362, 0.926, 20.255], [10.202, 2.724, 14.819], [4.747, 2.166, 17.042], [4.498, 6.153, 13.509], [10.158, 3.388, 19.879], [5.337, 4.129, 15.455], [5.264, 0.888, 18.165], [4.449, 8.665, 19.743], [3.504, 0.679, 18.586], [9.124, 10.322, 17.412], [6.599, 9.22, 14.786], [6.676, 4.539, 17.706], [8.619, 8.831, 19.629], [9.092, 1.438, 15.989], [6.951, 2.131, 19.947], [6.218, 3.167, 16.634], [1.36, 2.91, 15.212], [1.881, 1.41, 15.95], [2.621, 8.035, 15.853]]}, "structure_after_r2SCAN": {"cell_angstrom": [10.5, 10.5, 29.0], "elements": "Si O Si O O O O O O Si O O O O Si Si O Si O Si O O O O Si O Si Si O O Si O O Si Si Si O O O Si O Si O O O Si Si Si Si O O O O O O O O O O O Si Si O O Si O O Si O O O O O O O Hf Hf O O Hf O O O Hf O O Hf O Hf O O Hf O Hf O O Hf Hf O O Hf O O Hf O O O O Hf Hf Hf O O O O O Hf O Hf O O O O O O O O Hf Hf O O O Hf Hf Hf O O O O O O Hf Hf O O O O Ge O O O O In O Ge O O O O O O In Ge Ge Ge O Ge", "tags": "00010100001101010001111001111001111101100101001000011001000111011110001111212111112121212121211111221211212122221112212222211211122122121222122211111111111111111111111", "positions_angstrom": [[9.522, 5.212, 6.374], [1.116, 10.161, 7.585], [8.882, 2.516, 6.368], [1.949, 9.785, 11.672], [2.77, 6.05, 5.542], [8.28, 2.995, 12.361], [8.828, 3.955, 5.591], [6.67, 3.954, 8.94], [2.35, 8.626, 5.66], [1.227, 9.735, 5.995], [0.366, 7.663, 12.359], [9.277, 5.49, 12.452], [7.623, 1.512, 6.1], [4.506, 8.409, 9.9], [9.323, 7.994, 6.314], [3.405, 4.419, 9.115], [2.025, 3.406, 5.28], [4.542, 7.228, 8.825], [2.175, 1.933, 7.33], [2.95, 0.383, 11.008], [8.533, 1.133, 10.486], [0.781, 1.826, 9.511], [2.467, 1.86, 11.49], [5.944, 7.46, 8.006], [6.15, 8.318, 6.626], [7.432, 0.44, 12.74], [9.418, 7.035, 11.945], [10.183, 7.99, 9.398], [2.857, 0.312, 9.389], [8.635, 5.38, 7.742], [1.447, 2.0, 5.873], [4.501, 0.054, 11.349], [6.25, 2.158, 10.907], [5.397, 9.26, 10.94], [9.326, 4.042, 11.696], [1.403, 2.813, 10.682], [1.71, 0.561, 5.152], [4.301, 3.117, 9.43], [5.47, 8.315, 12.256], [3.375, 7.465, 6.11], [9.518, 6.581, 5.532], [7.603, 1.685, 11.7], [7.717, 8.217, 6.206], [4.245, 5.776, 9.489], [3.365, 7.484, 7.736], [2.111, 4.739, 6.256], [1.637, 8.202, 11.502], [8.258, 4.146, 8.717], [6.875, 0.624, 7.267], [3.033, 4.495, 7.551], [9.944, 7.774, 7.82], [6.857, 9.594, 10.315], [0.3, 3.369, 11.713], [5.924, 9.937, 6.719], [8.842, 2.826, 7.965], [9.595, 9.418, 9.887], [4.935, 7.755, 5.655], [0.576, 4.932, 6.754], [10.242, 9.147, 5.626], [1.233, 7.913, 9.929], [8.24, 10.253, 9.71], [5.828, 2.654, 9.414], [5.98, 1.523, 8.259], [9.334, 6.952, 10.318], [4.296, 7.441, 12.95], [8.956, 4.266, 10.145], [8.308, 8.054, 12.548], [1.67, 0.915, 8.482], [10.326, 1.927, 5.996], [8.086, 10.448, 8.112], [2.088, 4.144, 10.024], [2.94, 7.424, 12.058], [6.466, 9.217, 17.51], [9.454, 9.718, 14.539], [1.919, 4.128, 23.485], [2.299, 1.208, 17.512], [8.924, 5.573, 21.955], [1.891, 5.602, 19.753], [10.551, 4.548, 18.351], [10.552, 6.577, 19.287], [7.391, 1.235, 17.844], [0.578, 6.805, 17.305], [7.168, 1.737, 21.479], [1.814, 4.944, 17.505], [1.913, 1.684, 23.422], [6.902, 6.792, 18.321], [3.668, 2.98, 23.061], [4.061, 8.046, 14.471], [7.169, 2.987, 23.065], [2.94, 3.508, 14.031], [5.422, 9.378, 23.481], [3.001, 9.071, 19.071], [10.666, 6.98, 21.464], [4.867, 6.502, 18.143], [10.72, 1.362, 17.961], [5.378, 6.353, 16.168], [10.498, 9.881, 18.945], [10.226, 8.219, 15.965], [7.172, 9.707, 21.668], [8.925, 9.385, 23.479], [7.287, 4.597, 19.138], [3.672, 4.451, 21.669], [2.698, 5.799, 15.729], [7.039, 8.513, 19.493], [10.669, 9.706, 21.658], [5.868, 2.818, 19.526], [3.667, 1.73, 21.473], [1.879, 3.221, 16.555], [5.422, 0.321, 21.959], [10.672, 8.234, 23.047], [1.92, 0.318, 21.946], [10.661, 1.734, 21.468], [2.358, 2.794, 19.066], [5.402, 5.308, 19.86], [1.438, 8.254, 15.011], [8.92, 1.692, 23.431], [5.422, 5.569, 21.958], [8.5, 3.021, 19.641], [3.674, 8.232, 23.051], [7.182, 6.985, 21.473], [3.676, 6.978, 21.469], [3.674, 9.703, 21.661], [5.416, 4.13, 23.489], [6.139, 0.122, 19.696], [8.622, 7.116, 15.743], [1.922, 6.937, 23.417], [8.835, 5.646, 19.92], [4.044, 3.588, 19.689], [6.846, 7.736, 16.072], [8.932, 6.941, 23.43], [7.171, 4.458, 21.676], [3.392, 7.781, 17.372], [8.92, 0.325, 21.953], [1.921, 5.564, 21.951], [4.288, 4.814, 14.679], [5.415, 1.687, 23.435], [3.834, 4.734, 18.011], [5.427, 6.938, 23.428], [8.922, 4.135, 23.486], [10.671, 4.451, 21.665], [1.221, 8.259, 19.514], [7.177, 8.235, 23.057], [10.668, 2.981, 23.057], [1.923, 9.378, 23.472], [1.684, 9.769, 17.581], [1.858, 0.198, 19.874], [7.907, 1.951, 15.315], [8.024, 9.488, 13.54], [8.865, 0.414, 19.908], [10.712, 2.169, 14.548], [5.257, 1.686, 16.65], [4.744, 5.902, 13.145], [10.608, 2.818, 19.473], [5.781, 3.699, 14.987], [5.761, 0.395, 17.767], [4.91, 8.13, 19.432], [4.015, 0.183, 18.225], [9.599, 9.692, 17.12], [6.759, 9.014, 14.639], [7.075, 4.036, 17.324], [9.055, 8.287, 19.323], [9.592, 1.015, 15.855], [7.422, 1.577, 19.58], [6.651, 2.739, 16.157], [1.866, 2.459, 14.874], [2.513, 0.977, 15.573], [2.859, 7.584, 15.656]]}, "run_times": ["melt and quench of 2 cells with the learned potential PET-MAD, 64 runs (167 atoms): 2,345 to 8,513 s each on 4 vCPUs (AMD EPYC, Intel Xeon).", "r²SCAN relaxation, 126 runs (167 atoms): 116 to 744 s each on 16 vCPUs (AMD EPYC, Intel Xeon).", "HSE06 single point, 4 runs (167 atoms): 436 to 985 s each on 16 vCPUs (AMD EPYC, Intel Xeon).", "r²SCAN relaxation (167 atoms): 988 s on 16 vCPUs (Intel Xeon)."]}